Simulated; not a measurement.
{"series": "Permittivity and gap: perovskite SrTiO₃ with n times 1 Ba for Sr, with its cations in a quasi-random order, as a (001) film clamped to the lattice of SrRuO₃", "what_changes": "the share", "about": "These values are gathered from the members' own records, and the series may have further members that aren't given here. A pair of members is compared in the methods that have both. The methods disagree on it if two put it in opposite orders, each by more than any stated margin, and it's otherwise too close to tell if one is within that margin. Signs are counted likewise. A percentage is null where the mean size is within the margin. Agreement between methods doesn't show that they're right.", "quantities": [{"quantity": "1000 over the static permittivity normal to the film", "methods_and_checks": [{"for": ["n = 0"], "about": "DFT in VASP at 0 K, in small ordered cells, from structures that the learned potential PET-MAD proposed. Each functional has its own relaxations. A ferroelectric cell's permittivity is that of one frozen domain. So a dopant or strain that makes it more polar can lower it here, and yet raise it at room temperature, by bringing the Curie point nearer. No such permittivity has a check against measurements. Of the checks against measurements that bear on such cells, r²SCAN+rVV10 passed 2 and missed 3, as the members' records say. Undoped SrTiO₃ is slightly ferroelectric here in r²SCAN+rVV10 and PBEsol, but not in the LDA, so a change that undoes this can raise its permittivity. The real crystal isn't polar even when cold, because of its ions' quantum motion, which is left out here."}, {"for": ["n = 1 in 4 formula units, Sr₃BaTi₄O₁₂", "n = 4 in 8 formula units, Sr₄Ba₄Ti₈O₂₄"], "about": "DFT in VASP at 0 K, in small ordered cells, from structures that the learned potential PET-MAD proposed. Each functional has its own relaxations. A ferroelectric cell's permittivity is that of one frozen domain. So a dopant or strain that makes it more polar can lower it here, and yet raise it at room temperature, by bringing the Curie point nearer. No such permittivity has a check against measurements. Of the checks against measurements that bear on such cells, r²SCAN+rVV10 passed 2 and missed 4, as the members' records say. It missed the check of changes with doping and alloying. A doped cell is one arrangement in one shape of cell, either of which can decide the sign of a change. Undoped SrTiO₃ is slightly ferroelectric here in r²SCAN+rVV10 and PBEsol, but not in the LDA, so a change that undoes this can raise its permittivity. The real crystal isn't polar even when cold, because of its ions' quantum motion, which is left out here."}], "members": [{"member": "n = 0", "note": "By formal charges, its ions' shifts give a polarisation in µC/cm² of 11 in r²SCAN+rVV10, 14.2 in PBEsol and 6 in the LDA. Its own record lists a doubt.", "r²SCAN+rVV10": 1.4, "PBEsol": 3.9, "LDA": 2.1}, {"member": "n = 1 in 4 formula units, Sr₃BaTi₄O₁₂", "note": "By formal charges, its ions' shifts give a polarisation in µC/cm² of 13.4 in r²SCAN+rVV10, 15.8 in PBEsol and 9.9 in the LDA. Its own record lists a doubt.", "r²SCAN+rVV10": 10.4, "PBEsol": 11.8, "LDA": 6.3}, {"member": "n = 4 in 8 formula units, Sr₄Ba₄Ti₈O₂₄", "note": "As the cell repeats, its added Ba atoms form an endless network of sites under 4 Å apart. By formal charges, its ions' shifts give a polarisation in µC/cm² of 19.6 in r²SCAN+rVV10, 20.8 in PBEsol and 16.4 in the LDA. Its own record lists a doubt.", "r²SCAN+rVV10": 26.4, "PBEsol": 25.1, "LDA": 17.6}], "agreement": {"margin": 0.4, "all methods": {"on_each_member's_sign": {"agree": 3, "disagree": 0}, "on_each_pair's_order": {"agree": 3, "disagree": 0}}, "PBEsol against r²SCAN+rVV10": {"on_each_member's_sign": {"agree": 3, "disagree": 0}, "on_each_pair's_order": {"agree": 3, "disagree": 0}, "mean_difference": 0.867, "mean_absolute_difference_as_percent_of_the_mean_size": 13.6, "mean_absolute_difference_in_changes_between_members_as_percent_of_their_mean_size": 15.2}, "LDA against r²SCAN+rVV10": {"on_each_member's_sign": {"agree": 3, "disagree": 0}, "on_each_pair's_order": {"agree": 3, "disagree": 0}, "mean_difference": -4.07, "mean_absolute_difference_as_percent_of_the_mean_size": 35.6, "mean_absolute_difference_in_changes_between_members_as_percent_of_their_mean_size": 38.0}}}, {"quantity": "1000 over the mean static permittivity", "methods_and_checks": [{"for": ["n = 0"], "about": "DFT in VASP at 0 K, in small ordered cells, from structures that the learned potential PET-MAD proposed. Each functional has its own relaxations. A ferroelectric cell's permittivity is that of one frozen domain. So a dopant or strain that makes it more polar can lower it here, and yet raise it at room temperature, by bringing the Curie point nearer. No such permittivity has a check against measurements. Of the checks against measurements that bear on such cells, r²SCAN+rVV10 passed 2 and missed 3, as the members' records say. Undoped SrTiO₃ is slightly ferroelectric here in r²SCAN+rVV10 and PBEsol, but not in the LDA, so a change that undoes this can raise its permittivity. The real crystal isn't polar even when cold, because of its ions' quantum motion, which is left out here."}, {"for": ["n = 1 in 4 formula units, Sr₃BaTi₄O₁₂", "n = 4 in 8 formula units, Sr₄Ba₄Ti₈O₂₄"], "about": "DFT in VASP at 0 K, in small ordered cells, from structures that the learned potential PET-MAD proposed. Each functional has its own relaxations. A ferroelectric cell's permittivity is that of one frozen domain. So a dopant or strain that makes it more polar can lower it here, and yet raise it at room temperature, by bringing the Curie point nearer. No such permittivity has a check against measurements. Of the checks against measurements that bear on such cells, r²SCAN+rVV10 passed 2 and missed 4, as the members' records say. It missed the check of changes with doping and alloying. A doped cell is one arrangement in one shape of cell, either of which can decide the sign of a change. Undoped SrTiO₃ is slightly ferroelectric here in r²SCAN+rVV10 and PBEsol, but not in the LDA, so a change that undoes this can raise its permittivity. The real crystal isn't polar even when cold, because of its ions' quantum motion, which is left out here."}], "members": [{"member": "n = 0", "note": "By formal charges, its ions' shifts give a polarisation in µC/cm² of 11 in r²SCAN+rVV10, 14.2 in PBEsol and 6 in the LDA. In r²SCAN+rVV10 and the LDA a direction is too flat to resolve, so the value may be as low as 0. Its own record lists a doubt.", "r²SCAN+rVV10": 2.0, "PBEsol": 3.5, "LDA": 2.2}, {"member": "n = 1 in 4 formula units, Sr₃BaTi₄O₁₂", "note": "By formal charges, its ions' shifts give a polarisation in µC/cm² of 13.4 in r²SCAN+rVV10, 15.8 in PBEsol and 9.9 in the LDA. In the LDA a direction is too flat to resolve, so the value may be as low as 0. Its own record lists a doubt.", "r²SCAN+rVV10": 1.3, "PBEsol": 1.7, "LDA": 1.7}, {"member": "n = 4 in 8 formula units, Sr₄Ba₄Ti₈O₂₄", "note": "As the cell repeats, its added Ba atoms form an endless network of sites under 4 Å apart. By formal charges, its ions' shifts give a polarisation in µC/cm² of 19.6 in r²SCAN+rVV10, 20.8 in PBEsol and 16.4 in the LDA. Its own record lists a doubt.", "r²SCAN+rVV10": 3.4, "PBEsol": 3.3, "LDA": 6.3}], "agreement": {"margin": 0.3, "all methods": {"on_each_member's_sign": {"agree": 3, "disagree": 0}, "on_each_pair's_order": {"agree": 2, "disagree": 0, "too_close_to_tell": 1}}, "PBEsol against r²SCAN+rVV10": {"on_each_member's_sign": {"agree": 3, "disagree": 0}, "on_each_pair's_order": {"agree": 2, "disagree": 0, "too_close_to_tell": 1}, "mean_difference": 0.6, "mean_absolute_difference_as_percent_of_the_mean_size": 29.9, "mean_absolute_difference_in_changes_between_members_as_percent_of_their_mean_size": 76.2}, "LDA against r²SCAN+rVV10": {"on_each_member's_sign": {"agree": 3, "disagree": 0}, "on_each_pair's_order": {"agree": 3, "disagree": 0}, "mean_difference": 1.17, "mean_absolute_difference_as_percent_of_the_mean_size": 52.2, "mean_absolute_difference_in_changes_between_members_as_percent_of_their_mean_size": 128.6}}}, {"quantity": "the permittivity between fields of ±1 MV/cm normal to the film", "methods_and_checks": [{"for": ["n = 0"], "about": "DFT in VASP at 0 K, in small ordered cells, from structures that the learned potential PET-MAD proposed. Each functional has its own relaxations. Of the checks against measurements that bear on such cells, r²SCAN+rVV10 passed none and missed 1, as the members' records say."}, {"for": ["n = 1 in 4 formula units, Sr₃BaTi₄O₁₂", "n = 4 in 8 formula units, Sr₄Ba₄Ti₈O₂₄"], "about": "DFT in VASP at 0 K, in small ordered cells, from structures that the learned potential PET-MAD proposed. Each functional has its own relaxations. Of the checks against measurements that bear on such cells, r²SCAN+rVV10 passed none and missed 1, as the members' records say. A doped cell is one arrangement in one shape of cell, either of which can decide the sign of a change."}], "members": [{"member": "n = 0", "note": "The field switches it in PBEsol. Its own record lists a doubt.", "r²SCAN+rVV10": 209.0, "PBEsol": 237.0, "LDA": 196.0}, {"member": "n = 1 in 4 formula units, Sr₃BaTi₄O₁₂", "note": "The field switches it in every functional. Its own record lists a doubt.", "r²SCAN+rVV10": 295.0, "PBEsol": 322.0, "LDA": 269.0}, {"member": "n = 4 in 8 formula units, Sr₄Ba₄Ti₈O₂₄", "note": "As the cell repeats, its added Ba atoms form an endless network of sites under 4 Å apart. Its own record lists a doubt.", "r²SCAN+rVV10": 38.1, "PBEsol": 40.0, "LDA": 61.7}], "agreement": {"margin": 8.1, "all methods": {"on_each_member's_sign": {"agree": 3, "disagree": 0}, "on_each_pair's_order": {"agree": 3, "disagree": 0}}, "PBEsol against r²SCAN+rVV10": {"on_each_member's_sign": {"agree": 3, "disagree": 0}, "on_each_pair's_order": {"agree": 3, "disagree": 0}, "mean_difference": 19.0, "mean_absolute_difference_as_percent_of_the_mean_size": 10.5, "mean_absolute_difference_in_changes_between_members_as_percent_of_their_mean_size": 10.2}, "LDA against r²SCAN+rVV10": {"on_each_member's_sign": {"agree": 3, "disagree": 0}, "on_each_pair's_order": {"agree": 3, "disagree": 0}, "mean_difference": -5.13, "mean_absolute_difference_as_percent_of_the_mean_size": 11.5, "mean_absolute_difference_in_changes_between_members_as_percent_of_their_mean_size": 19.3}}}, {"quantity": "the gap, in eV", "methods_and_checks": [{"for": ["n = 0"], "about": "DFT in VASP at 0 K, in small ordered cells, from structures that the learned potential PET-MAD proposed. Each functional has its own relaxations, but for the hybrids and any G₀W₀, which are on the r²SCAN+rVV10 structures. Of the checks against measurements that bear on such cells, HSE06 passed 1 and missed none, as the members' records say."}, {"for": ["n = 1 in 4 formula units, Sr₃BaTi₄O₁₂", "n = 4 in 8 formula units, Sr₄Ba₄Ti₈O₂₄"], "about": "DFT in VASP at 0 K, in small ordered cells, from structures that the learned potential PET-MAD proposed. Each functional has its own relaxations, but for the hybrids and any G₀W₀, which are on the r²SCAN+rVV10 structures. Of the checks against measurements that bear on such cells, HSE06 passed 1 and missed none, as the members' records say. A doped cell is one arrangement in one shape of cell, either of which can decide the sign of a change."}], "members": [{"member": "n = 0", "note": "Its own record lists a doubt.", "r²SCAN+rVV10": 2.41, "PBEsol": 2.1, "LDA": 1.98, "HSE06": 3.52, "dielectric-dependent hybrid": 3.46}, {"member": "n = 1 in 4 formula units, Sr₃BaTi₄O₁₂", "note": "Its own record lists a doubt.", "r²SCAN+rVV10": 2.29, "PBEsol": 1.89, "LDA": 1.84, "HSE06": 3.4, "dielectric-dependent hybrid": 3.32}, {"member": "n = 4 in 8 formula units, Sr₄Ba₄Ti₈O₂₄", "note": "As the cell repeats, its added Ba atoms form an endless network of sites under 4 Å apart. Its own record lists a doubt.", "r²SCAN+rVV10": 2.27, "PBEsol": 1.87, "LDA": 1.85, "HSE06": 3.38, "dielectric-dependent hybrid": 3.33}], "agreement": {"margin": 0.02, "all methods": {"on_each_member's_sign": {"agree": 3, "disagree": 0}, "on_each_pair's_order": {"agree": 2, "disagree": 0, "too_close_to_tell": 1}}, "PBEsol against r²SCAN+rVV10": {"on_each_member's_sign": {"agree": 3, "disagree": 0}, "on_each_pair's_order": {"agree": 2, "disagree": 0, "too_close_to_tell": 1}, "mean_difference": -0.37, "mean_absolute_difference_as_percent_of_the_mean_size": 15.9, "mean_absolute_difference_in_changes_between_members_as_percent_of_their_mean_size": 64.3}, "LDA against r²SCAN+rVV10": {"on_each_member's_sign": {"agree": 3, "disagree": 0}, "on_each_pair's_order": {"agree": 2, "disagree": 0, "too_close_to_tell": 1}, "mean_difference": -0.433, "mean_absolute_difference_as_percent_of_the_mean_size": 18.7, "mean_absolute_difference_in_changes_between_members_as_percent_of_their_mean_size": 21.4}, "HSE06 against r²SCAN+rVV10": {"on_each_member's_sign": {"agree": 3, "disagree": 0}, "on_each_pair's_order": {"agree": 2, "disagree": 0, "too_close_to_tell": 1}, "mean_difference": 1.11, "mean_absolute_difference_as_percent_of_the_mean_size": 47.8, "mean_absolute_difference_in_changes_between_members_as_percent_of_their_mean_size": 0.0}, "dielectric-dependent hybrid against r²SCAN+rVV10": {"on_each_member's_sign": {"agree": 3, "disagree": 0}, "on_each_pair's_order": {"agree": 2, "disagree": 0, "too_close_to_tell": 1}, "mean_difference": 1.05, "mean_absolute_difference_as_percent_of_the_mean_size": 45.1, "mean_absolute_difference_in_changes_between_members_as_percent_of_their_mean_size": 21.4}}}]}